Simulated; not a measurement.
{"series": "Al(CH3)2Cl* → Al(CH3)Cl* + CH3* on NiAl(110)", "what_changes": "the layer that covers the face", "about": "These values are gathered from the members' own records, and the series may have further members that aren't given here. A pair of members is compared in the methods that have both. The methods disagree on it if two put it in opposite orders, each by more than any stated margin, and it's otherwise too close to tell if one is within that margin. Signs are counted likewise. A percentage is null where the mean size is within the margin. Agreement between methods doesn't show that they're right.", "quantities": [{"quantity": "the top above the free molecule, in eV", "methods_and_checks": ["Plane-wave PAW DFT. rev-vdW-DF2 made the structures and vibrations, from starts that learned potentials proposed, and r²SCAN+rVV10, optB88-vdW and RPBE are single points on those structures. optB88-vdW is close kin to rev-vdW-DF2, so their agreement shows little. RPBE has no dispersion, so it binds large fragments too weakly, to the slab and to each other. A star marks what is adsorbed. Energies are electronic, with no zero-point energy unless they say so. PET-MAD ran with D3 dispersion. A covered cell keeps its whole layer, and no barrier to getting through that is counted. Against 15 barriers of small molecules on Ru, Rh, Ir and NiAl, derived from measurements (three are those of functionals that match molecular beams, one of them RPBE), the mean absolute error was 0.41 eV (46% of the mean size) in rev-vdW-DF2, 0.50 (55%) in r²SCAN+rVV10, 0.35 (39%) in optB88-vdW and 0.16 (18%) in RPBE. On average rev-vdW-DF2 put the 7 from the gas 0.56 eV (77%) too low, the 5 splittings on the surface 0.29 eV (31%) too low and the 3 recombinations 0.28 eV (22%) too high. In rev-vdW-DF2, 29 differences between them of over 0.2 eV (0.87 on average) were 58% off, and 86% had the right sign. So rev-vdW-DF2 missed our pass mark (0.2 eV and 25%, with differences under 50% off and 85% right in sign). RPBE met it. Trends between faces are barely tested. No measured case had a halogen, a precursor or a large ligand, or was on Mo or a silicide. That check is of clean faces. Among spectators only two values were checked, water's binding among O on Ru and CO's barrier to burning among O on Rh (with 0.44 of a layer, against the measured 0.5), and the mean absolute error was 0.18 eV (20% of the mean size) in rev-vdW-DF2, 0.33 (37%) in r²SCAN+rVV10, 0.18 (21%) in optB88-vdW and 0.27 (30%) in RPBE. These are too few for a pass."], "members": [{"member": "none", "rev-vdW-DF2": -0.89, "r²SCAN+rVV10": -1.02, "optB88-vdW": -0.92, "RPBE": 0.06}, {"member": "iPr-amd*, 2 in the cell, or 1.2 a nm² (iPr-amd is N,N'-diisopropylacetamidinate, C8H17N2)", "note": "Its own record lists doubts.", "rev-vdW-DF2": -0.49, "r²SCAN+rVV10": -0.83, "optB88-vdW": -0.41, "RPBE": 1.46}, {"member": "iPr-dad*, 2 in the cell, or 1.2 a nm² (iPr-dad is 1,4-diisopropyl-1,4-diazabutadiene, C8H16N2)", "rev-vdW-DF2": -0.93, "r²SCAN+rVV10": -1.15, "optB88-vdW": -0.96, "RPBE": 0.61}, {"member": "acac*, 4 in the cell, or 2.4 a nm² (acac is acetylacetonate, C5H7O2)", "note": "Its own record lists doubts.", "rev-vdW-DF2": -0.56, "r²SCAN+rVV10": -0.72, "optB88-vdW": -0.69, "RPBE": 1.27}, {"member": "dmap*, 4 in the cell, or 2.4 a nm² (dmap is 1-dimethylamino-2-propoxide, C5H12NO)", "note": "Its own record lists doubts. ", "rev-vdW-DF2": -0.32, "r²SCAN+rVV10": -0.53, "optB88-vdW": -0.36, "RPBE": 0.67}, {"member": "(EtCp)*, 5 in the cell, or 3.0 a nm² (EtCp is ethylcyclopentadienyl, C7H9)", "note": "Its own record lists doubts.", "rev-vdW-DF2": 0.6, "r²SCAN+rVV10": 0.47, "optB88-vdW": 0.55, "RPBE": 1.68}, {"member": "Me-amd*, 5 in the cell, or 3.0 a nm² (Me-amd is N,N'-dimethylacetamidinate, C4H9N2)", "note": "Its own record lists doubts.", "rev-vdW-DF2": 0.3, "r²SCAN+rVV10": -0.14, "optB88-vdW": 0.29, "RPBE": 3.14}, {"member": "CH2CHCH2*, 3 in the cell, or 3.2 a nm²", "note": "Its own record lists doubts.", "rev-vdW-DF2": -0.46, "r²SCAN+rVV10": -0.71, "optB88-vdW": -0.44, "RPBE": 1.21}, {"member": "PF3*, 3 in the cell, or 3.2 a nm²", "note": "Its own record lists doubts.", "rev-vdW-DF2": -0.52, "r²SCAN+rVV10": -0.81, "optB88-vdW": -0.52, "RPBE": 1.25}, {"member": "(Cp)*, 6 in the cell, or 3.7 a nm² (Cp is cyclopentadienyl, C5H5)", "rev-vdW-DF2": 0.27, "r²SCAN+rVV10": 0.28, "optB88-vdW": 0.08, "RPBE": 1.69}, {"member": "CH3*, 7 in the cell, or 7.5 a nm²", "note": "Its own record lists doubts. ", "rev-vdW-DF2": 0.52, "r²SCAN+rVV10": 0.44, "optB88-vdW": 0.54, "RPBE": 2.46}, {"member": "Cl*, 7 in the cell, or 7.5 a nm²", "note": "On the lowest proposed path DFT couldn't converge this step's saddle, so the barrier is only an estimate, which may be too high or too low. Its own record lists doubts.", "rev-vdW-DF2": 0.46, "r²SCAN+rVV10": 0.32, "optB88-vdW": 0.42, "RPBE": 2.17}, {"member": "CO*, 8 in the cell, or 8.5 a nm²", "note": "Its own record lists doubts.", "rev-vdW-DF2": 0.17, "r²SCAN+rVV10": 0.12, "optB88-vdW": -0.04, "RPBE": 1.91}, {"member": "Al*, 12 in the cell, or 12.8 a nm²", "note": "Its own record lists doubts.", "rev-vdW-DF2": -1.06, "r²SCAN+rVV10": -1.08, "optB88-vdW": -1.12, "RPBE": -0.39}, {"member": "Ni*, 21 in the cell, or 22.4 a nm²", "note": "Its own record lists doubts.", "rev-vdW-DF2": -2.22, "r²SCAN+rVV10": -2.58, "optB88-vdW": -2.22, "RPBE": -1.21}], "agreement": {"margin": 0.05, "all methods but RPBE": {"on_each_member's_sign": {"agree": 13, "disagree": 1, "too_close_to_tell": 1}, "on_each_pair's_order": {"agree": 93, "disagree": 5, "too_close_to_tell": 7}}, "all methods": {"on_each_member's_sign": {"agree": 6, "disagree": 8, "too_close_to_tell": 1}, "on_each_pair's_order": {"agree": 82, "disagree": 19, "too_close_to_tell": 4}}, "r²SCAN+rVV10 against rev-vdW-DF2": {"on_each_member's_sign": {"agree": 14, "disagree": 1}, "on_each_pair's_order": {"agree": 94, "disagree": 3, "too_close_to_tell": 8}, "mean_difference": -0.187, "mean_absolute_difference_as_percent_of_the_mean_size": 29.0, "mean_absolute_difference_in_changes_between_members_as_percent_of_their_mean_size": 18.0}, "optB88-vdW against rev-vdW-DF2": {"on_each_member's_sign": {"agree": 14, "disagree": 0, "too_close_to_tell": 1}, "on_each_pair's_order": {"agree": 98, "disagree": 0, "too_close_to_tell": 7}, "mean_difference": -0.0447, "mean_absolute_difference_as_percent_of_the_mean_size": 9.3, "mean_absolute_difference_in_changes_between_members_as_percent_of_their_mean_size": 10.0}, "RPBE against rev-vdW-DF2": {"on_each_member's_sign": {"agree": 8, "disagree": 7}, "on_each_pair's_order": {"agree": 86, "disagree": 12, "too_close_to_tell": 7}, "mean_difference": 1.54, "mean_absolute_difference_as_percent_of_the_mean_size": 236.5, "mean_absolute_difference_in_changes_between_members_as_percent_of_their_mean_size": 71.4}}}]}